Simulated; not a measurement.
{"formula": "Ca2GaGe2", "space_group": "P4/mbm", "property": "optical response and colour of a metal", "method": {"name": "r²SCAN", "program": "dft", "known_error": "In our tests on 21 metals, its reflectance near 633 nm missed the measured one by 4 percentage points in the median, but by 19 to 28 in copper, TiN and AuAl₂, and in an earlier test by 38 in VN."}, "notes": ["The spectrum is that of independent particles, without local fields or spin–orbit coupling. The free electrons' damping isn't calculated, but taken as 0.1 eV. The transitions between bands are smeared by 0.1 eV, and their lifetimes, which would smooth peaks and dips, are left out.", "A reflectance is a flat surface's at normal incidence, and the colour is that of its mirror reflection in daylight. They and ε are means over polarisations. The film is free-standing and has that mean ε, and the sunlight is AM1.5G. The sphere is far smaller than the wavelength, and a value for a range is a mean over photon energy. The dip is the lowest clear local minimum from 390 to 750 nm, and its place is only rough.", "The lowest plasmon is taken as the first energy at which ε₁ rises through zero with an ε₂ under 2, or under 5 if that zero is sharp. The strongest peak of energy loss can lie far higher. Over 8 eV ε₁ often grazes zero, so the plasmon can be many eV wide, and another zero could have counted. Its energy hasn't been tested against measurement."], "structure": {"cell": {"a": 7.044, "c": 4.533}, "sites": [["Ca", "4g", 0.1744, 0.6744, 0], ["Ga", "2b", 0, 0, 0.5], ["Ge", "4h", 0.3727, 0.8727, 0.5]], "relaxed_in": "r²SCAN", "starting_structure": "a calculated one from the Alexandria database"}, "values": {"unscreened_plasma_energy_of_free_electrons_eV": 3.87, "least_unscreened_plasma_energy_over_polarisations_eV": 3.12, "polarisation_of_plasmon_and_onset": "across c", "lowest_plasmon_eV": 13.16, "interband_onset_eV": null, "reflectance_percent": {"450 nm": 50, "550 nm": 50, "633 nm": 51, "650 nm": 51}, "permittivity_at_633_nm": {"ε1": -2.2, "ε2": 18}, "dip_in_reflectance": {"wavelength_nm": 420, "reflectance_percent": 47}, "interband_ε2": {"0.5 eV": 37, "0.75 eV": 35, "1 eV": 33, "1.25 eV": 28, "1.5 eV": 25, "2 eV": 17, "3 eV": 13, "5 eV": 5.6}, "plasmonic_quality_−ε1/ε2_at_633_nm": 0.12, "colour_CIELAB": {"L*": 76, "a*": -1, "b*": 0, "C*": 1}, "sunlight_absorbed_by_an_opaque_piece_percent": 45, "daylight_through_a_10_nm_film_percent": 25, "width_of_hyperbolic_range_eV": 0.41, "absorption_of_a_small_sphere_in_water_um2_per_um3": {"400 to 700 nm": 15, "700 to 1350 nm": 6.9}, "mean_interband_ε2_from_800_to_2500_nm": 31}, "ground_state": {"method": "r²SCAN", "program": "dft", "energy_above_hull_meV_per_atom": 108, "magnetic_order": "none"}, "notes_on_the_results": {"notes": ["The free electrons' plasma energy is 3.87 eV (4.2 across c and 3.1 along c). The plasmon is given for light polarised across c, where the crystal conducts best. That polarisation's ε₁ first rises through zero at 0.79 eV, but with an ε₂ of 39 that is too damped to count as a plasmon. The lowest zero that is sharp, or has little loss, is the plasmon at 13.16 eV.", "Up to 8 eV, the mean ε₂ of the transitions between bands has a local peak of 38 at 0.5 eV. For light polarised across c, the ε₂ of the transitions between bands is already over 1 at 0.3 eV, the lowest energy that is looked at, so no onset is given. A clear window, in which it stays under 1 just above the plasmon, is looked for only where the plasmon lies under 5 eV.", "At 633 nm, by axis, ε is −6.1 + 23i across c and 5.8 + 7.1i along c. Depending on the polarisation, it reflects 61% across c and 30% along c, a contrast of 31 points.", "Between 0.5 and 5 eV, a small sphere of it in water absorbs with its most prominent peak at 1.40 eV, where its cross-section for each volume is 9.6 μm² per μm³ and ε is −1.2 + 6.9i for the polarisation that absorbs most. By 5 eV that cross-section has risen further, to 103. The sphere's plasmon needs ε₁ near −3.5 and a small ε₂.", "From 3.60 eV to 4.01 eV the crystal is hyperbolic: ε₁ is negative for one polarisation and positive for another, and in both larger in size than ε₂. The loss matters least at 3.88 eV, where ε is −9.1 + 7.1i across c and 6.9 + 5.8i along c. Its lower end is set by the negative ε₁, and just beyond it ε is −11 + 11i across c. Its upper end is set by the positive ε₁, and just beyond it ε is 7.7 + 7.7i along c."]}, "run_times": {"this_property": ["r²SCAN single point with independent-particle optics (10 atoms, 252 k-points, 63-point k-mesh for the optics, 146 bands, k·p interpolation between the k-points): 1.8 min on 4 vCPUs (AMD EPYC)."]}}